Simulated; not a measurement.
{"formula": "Ta2Ni9Zn", "space_group": "P4/mmm", "property": "relaxed structure and formation energy", "method": {"name": "r²SCAN", "program": "dft", "known_error": "On alloys and other crystals with few anions or none in our tests, it missed measured formation enthalpies by 0.05 eV per atom and volumes by 1.5% on average. Its competing phases and elements may have used any of our builds. Put on one zero, their energies agreed within 0.13 meV per atom in nine of ten, but about one magnetic run in fifty ended in another state."}, "notes": ["A learned potential took the relaxation's first steps, and DFT finished it. No distortion of lower symmetry was looked for, except any that an order of spins or orbitals brings, so the crystal may be unstable against one.", "The values with spin–orbit coupling rest on a further run, with no atom moved. All the others leave it out.", "The hull is built from a list of measured and predicted phases of these elements, in the same method. Most of those were relaxed by a learned potential and then loosely by DFT, which in a few left the potential's cell as it was.", "In our tests the cohesive energies of 22 transition metals missed by 0.4 eV per atom on average, and a compound carries its elements' errors in proportion.", "The states at the Fermi level are averaged over about 0.1 eV.", "A label such as Ni1 counts that element's sites, in the structure's order.", "The formation energy is relative to bcc Ta, ferromagnetic fcc Ni and hcp Zn.", "Our list of phases has no other structure of this formula, so none was compared."], "structure": {"cell": {"a": 3.616, "c": 10.697}, "sites": [["Ta", "2g", 0, 0, 0.3247], ["Ni", "1c", 0.5, 0.5, 0], ["Ni", "2e", 0, 0.5, 0.5], ["Ni", "2h", 0.5, 0.5, 0.3331], ["Ni", "4i", 0, 0.5, 0.1635], ["Zn", "1a", 0, 0, 0]], "relaxed_in": "r²SCAN", "before_relaxation": {"source": "a calculated one from the Alexandria database", "space_group": "P4/mmm", "cell": {"a": 3.659, "c": 10.819}, "sites": [["Ta", "2g", 0, 0, 0.3252], ["Ni", "1c", 0.5, 0.5, 0], ["Ni", "2e", 0, 0.5, 0.5], ["Ni", "2h", 0.5, 0.5, 0.3337], ["Ni", "4i", 0, 0.5, 0.1646], ["Zn", "1a", 0, 0, 0]]}}, "values": {"formation_energy_eV_per_atom": -0.284, "energy_above_hull_meV_per_atom": 8, "cohesive_energy_eV_per_atom": 5.22, "band_gap_eV": 0.0, "states_at_fermi_level_per_eV_per_atom": 0.1, "unenhanced_sommerfeld_coefficient_mJ_per_K2_per_mol_of_atoms": 0.25, "density_g_per_cm3": 11.34, "volume_Å3_per_atom": 11.66, "magnetic_order": "none", "formation_energy_with_spin_orbit_eV_per_atom": -0.289, "band_gap_with_spin_orbit_eV": 0.0, "states_at_fermi_level_with_spin_orbit_per_eV_per_atom": 0.11, "dimensions_of_bonding": 3, "is_polar": false, "nearest_neighbours_Å": {"Ta–Ni": 2.5, "Ni–Ni": 2.52, "Ni–Zn": 2.52}, "neighbours": {"Ta": "12 Ni (4 at 2.50, 4 at 2.56 and 4 at 2.60 Å) [cuboctahedron]", "Ni1": "8 Ni at 2.52 Å and 4 Zn at 2.56 Å [cuboctahedron]", "Ni2": "8 Ni (4 at 2.54 and 4 at 2.56 Å) and 4 Ta at 2.60 Å [cuboctahedron]", "Ni3": "8 Ni (4 at 2.54 and 4 at 2.56 Å) and 4 Ta at 2.56 Å [cuboctahedron]", "Ni4": "2 Ta at 2.50 Å, 8 Ni (2 at 2.52 and 6 at 2.56 Å) and 2 Zn at 2.52 Å [cuboctahedron]", "Zn": "12 Ni (8 at 2.52 and 4 at 2.56 Å) [cuboctahedron]"}, "shortest_distances_of_other_pairs_Å": {"Ta–Zn": 3.47, "Ta–Ta": 3.62, "Zn–Zn": 3.62}, "lowest_mixture_of_other_formulas": [{"formula": "TaNi6Zn", "space_group": "P4/mmm", "share_of_atoms": 0.667, "formation_energy_eV_per_atom": -0.268, "structure_is_by_analogy": true}, {"formula": "TaNi3", "space_group": "I4/mmm", "share_of_atoms": 0.333, "formation_energy_eV_per_atom": -0.341, "structure_is_from": "the Materials Project"}], "energy_above_that_mixture_meV_per_atom": 8}, "notes_on_the_results": {"notes": ["The relaxed crystal is itself among the listed phases, one from Alexandria.", "No lower state came from starting with parallel or opposed spins."]}, "run_times": {"relaxation_and_ground_state": ["The learned potential PET-OMat, first guess at the structure, which DFT may not use (12 atoms): 7 s on 4 vCPUs (Intel Xeon).", "r²SCAN single point, 6 runs (12 atoms): from 9 s (256 k-points, light settings) to 21 s (256 k-points, spin-polarised, light settings) on 4 vCPUs (AMD EPYC), summing to 97 s.", "r²SCAN single point, 4 runs (24 atoms, 128 k-points, spin-polarised, light settings): 13 to 24 s each on 16 vCPUs (AMD EPYC), summing to 66 s.", "r²SCAN relaxation (12 atoms, 256 k-points, 5 steps): 11 s on 16 vCPUs (AMD EPYC).", "r²SCAN single point with band energies (12 atoms, 324 k-points, bands at 170 k-points): 14 s on 16 vCPUs (AMD EPYC).", "r²SCAN single point with density of states (12 atoms, 128 k-points, 1,024-point k-mesh for the density of states): 21 s on 4 vCPUs (AMD EPYC).", "r²SCAN+SOC single point with density of states (12 atoms, 128 k-points, 1,024-point k-mesh for the density of states): 26 s on 16 vCPUs (AMD EPYC).", "Together these used 40 vCPU-minutes."]}}